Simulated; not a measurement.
{"defect": "a vacancy of O", "passivant": "2 F", "place": "1.2 Å into the amorphous InGaZnO₄ from interface 2, amorphous InGaZnO₄ over amorphous SiO₂", "stack": "amorphous SiO₂ on amorphous InGaZnO₄", "series": ["the passivants of one O vacancy (at O92, a vacancy of O) in a stack of amorphous SiO₂ on amorphous InGaZnO₄, by the passivant", "2 F at the O vacancy of amorphous InGaZnO₄ in a stack of amorphous SiO₂ on amorphous InGaZnO₄, by its depth at interface 2, amorphous InGaZnO₄ over amorphous SiO₂"], "model": "The clean cell has 245 atoms and is 11.0 × 11.0 Å in the plane. It repeats 14 Å of amorphous InGaZnO₄ and 12 Å of amorphous SiO₂, with no vacuum. The periodic stack has 14 Å of amorphous InGaZnO₄ and 12 Å of amorphous SiO₂, with two abrupt interfaces and no hydrogen. Both glasses were melted and quenched together, with walls to keep their cations from mixing, on the learned potential NEP89, and then annealed on the learned potential PET-MAD, while a restraint kept the layers from polarising along the normal. This one was chosen from 8 that r²SCAN relaxed, by their energies, gaps, built-in fields and odd coordinations. r²SCAN aged it by keeping whichever of 644 local disturbances lowered it, and relaxed its atoms and its period at a fixed area. The disorder of so small a cell leaves a built-in field of about 0.6 V/nm in the amorphous SiO₂, in r²SCAN. It is one model of many possible local structures.", "method": "Plane-wave PAW DFT in our DFT code, with waves that fade out about a cutoff of 510 eV and end at 561, the one k-point (¼, ¼, ¼) and 0.01 eV of Gaussian smearing. The meta-GGA r²SCAN and the screened hybrid HSE06 each relaxed all the atoms, at a fixed lattice. The learned potential PET-MAD, which knows no charge, relaxed 46 starts of the bare defect and 56 with the passivant, and proposed their forms. Rough neutral single points, and then the relaxed states' orbitals, suggested which charges could be stable with the Fermi level between about -1.2 and 4.2 eV on HSE06's scale below. No charge past ±4 was tried, nor past ±2 in a cell that differs from the clean one only by an O atom or an added H. r²SCAN relaxed the likeliest forms, and any that were built by rule, with the charge +2, +1, 0, −1 or −2 when bare and +2, +1 or 0 with the passivant. In each charge that the bare defect or the passivated one held, it also relaxed any new form among the lowest two that another learned potential found from those forms and 32 or more distortions. For the bare and the passivated defect that search had two rounds, whose starts and forms are counted together, repeats included. The second had more and other distortions, and handed up to twice as many forms to r²SCAN. In the end, in the model of the images, one Gaussian and its dipole were replaced, unless that gave a lower energy, by three Gaussian charges of either sign, at the defect's centre and 4 Å above and below it, which add up to its own and are fitted to the far atoms' potential. The forms were then ranked again. HSE06 relaxed the lowest of them, and further starts. Each charge's lowest state was then solved again with a free spin and a search for lower electronic states. A charge counts only if it stays at the defect, and its periodic images are removed by this study's own solution of Komsa and Pasquarello's model for layered dielectrics. The single points are only of the charges that HSE06 holds. So small a cell can't show a shallow level. A layer's band edges are calculated apart, in the same functional on a k-mesh, and lined up by the potential at its inner atoms. They are the bulk material's, and lack a thin layer's confinement, though a monolayer's are those of the lone sheet. A crystal's have r²SCAN's shift from spin–orbit coupling, which nothing else has, and a glass's lie in the tails of its bands. No energy has vibrations or temperature.", "known_errors": "Against 10 measured activation energies of H₂'s reaction with dangling bonds and of the H's loss, with zero-point terms, HSE06 was 0.35 eV off on average (16% of their size). That missed our marks, but beat predicting no change between like cases. The others' mean misses were: HISS 0.36 eV (17%), r²SCAN 0.39 eV (18%). At the Si and Ge of a channel, its barriers counted from H₂ in the gas were on average 0.33 eV too low (21%), and its energies to free an H atom 0.48 eV too high (18%). Some of the measured barriers count from H₂ dissolved in the oxide, which could move that first error by 0.1 eV (6%) either way. Those are all in Si, SiGe, SiC or SiO₂, and no other material's, passivant's or step's energy was checked. r²SCAN's anharmonic X–H stretches were on average 2.6% from 12 measured ones, some of them on free surfaces. That failed our check, as it did no better between like cases than predicting no change. Against 10 measured levels of dangling bonds at Si and SiC under SiO₂, HSE06 was 0.58 eV off on average (28% of the gap). That failed our check, as it did no better between like cases than predicting no change. On Si its +1/0 levels were on average 0.31 eV too low (28%), and its 0/−1 levels 0.13 eV too high (12%). On SiC those of a C adatom over a second-layer C, which may not be the measured centre, were 2.01 eV too high (62%). Against 46 measured levels of main-group defects in bulk crystals, placed in the middle of such stacks' channels, HSE06 gave a value for 43, and was 0.13 eV off on average (7% of the gap). That missed our marks, but beat predicting no change between like cases. Against 24 measured levels of transition metals placed likewise, HSE06 was 0.18 eV off on average (13% of the gap). That passed our check. Against 9 measured levels in insulators, which are less surely assigned, HSE06 gave a value for 7, and was 0.54 eV off on average (8% of the insulator's calculated gap), mostly too low. That missed our marks, but beat predicting no change between like cases. Against 36 measured valence offsets at insulators, HSE06 was 0.73 eV off on average (36% of their size), mostly too low. That missed our marks, but beat predicting no change between like cases. HSE06's isotropic hyperfine couplings were a median of 22% from 9 measured ones. That missed our marks, but beat predicting no change between like cases. This stack's HSE06 barrier for holes from amorphous InGaZnO₄ into amorphous SiO₂, as a mean over its interfaces, is 0.81 eV (51%) under one laboratory's measurement. A 4×4 k-mesh moved r²SCAN's formation energies of seven defects by up to 0.03 eV (about 1%) in a stack on Si that is 12 Å wide, and a Si vacancy's by 0.18 eV (about 5%) in one of 11 Å. The search for forms had one round unless the method says two, and it can miss a lower one, above all in a glass. After one round, a harder search put some charge over 0.1 eV lower in r²SCAN in 18 of 70 random defects, by 0.55 eV on average (19% of those formation energies) and up to 1.3. After two, a third round did so in 8 of 50 others, by 0.47 eV on average (23% of those formation energies) and up to 1.0. A state with fewer than two unpaired electrons had our DFT code's light search for lower electronic states, and its standard one lowered none of 180 such states. In 139 defects, VASP's r²SCAN levels on the same structures differed by 0.02 eV on average (0.8% of the first layer's HSE06 gap). In 73 cases drawn at random, a wider search from another seed found a passivated form over 0.1 eV lower in r²SCAN for 21, by up to 3.44 eV (74% of its binding energy). In 69 cases, VASP's r²SCAN binding energy on the same structures differed by 0.03 eV on average (0.5%).", "notes": ["The lone interstitial: In HSE06's charge −1 it brings the new bonds Ga4–O225, In37–F246, Zn45–O140, Zn47–O231, Zn48–O114 and Zn48–F246. Charge +1 is lower in part of the gap, with holes in a new bond between two of the stack's anions beside the F. At the valence edge only the ion is used, since such a glass can trap holes in that way by itself.", "Bare: In HSE06's charge +2 the stack has rebonded well beyond the defect, and an atom over 5 Å away has moved by over 1 Å. Its energy and levels include that rearrangement.", "Bare: In HSE06 the far atoms' potential fits the model of charge −2 poorly, so its correction is less sure.", "Bare: No vacancy was annealed. An ionic glass can close up around an ionised one, so charge +2 may reach lower forms, which would raise its levels. In two bulk cells of amorphous IGZO, anneals gained 0.5 to 0.9 eV, though much of that may have been the glass's own ageing.", "Bare: A level within about 1 eV of an edge of amorphous InGaZnO₄ may be that of a carrier which the glass traps by itself, beside the defect.", "Bare: At a level outside the gap of amorphous InGaZnO₄, one of the two charges would in time give its carrier to those bands. It stays at the defect here, since this thin cell's gap is wider or its own atoms hold it.", "With the passivant: Other charges were tried only in r²SCAN, which gave none that HSE06 took up. This cell can't show a shallow level.", "Bare: In HSE06's charge +2 and −2 the atoms that have moved or rebonded reach nearly or right across the cell, so that form may need its own periodic images. "], "conventions": "Edges, levels and orbitals count from each functional's own valence edge of amorphous InGaZnO₄, where that layer comes nearest to the bare defect, though a lone interstitial inside that layer counts from the edge at its own place. A built-in field makes that edge vary with depth, which moves any energy that changes the charge. A binding energy is what it takes to remove the passivant, and a reaction energy is negative where passivation gives energy off. An energy at an edge or at mid-gap has the Fermi level there in amorphous InGaZnO₄, and each defect in its lowest held charge. Atoms keep their numbers in the clean stack, added ones follow those, and z runs across the layers. Each near atom is at its periodic image nearest the defect, so a bond may cross the cell's edge. An IAO charge is an atom's charge in our DFT code's intrinsic atomic orbitals.", "band_edges_eV": {"HSE06": {"amorphous InGaZnO₄": {"valence": 0.0, "conduction": 2.62}, "amorphous SiO₂": {"valence": -1.16, "conduction": 6.31}}, "HISS": {"amorphous InGaZnO₄": {"valence": 0.0, "conduction": 3.55}, "amorphous SiO₂": {"valence": -1.32, "conduction": 7.22}}, "TASK": {"amorphous InGaZnO₄": {"valence": 0.0, "conduction": 2.47}, "amorphous SiO₂": {"valence": -1.38, "conduction": 7.11}}, "r²SCAN": {"amorphous InGaZnO₄": {"valence": 0.0, "conduction": 1.51}, "amorphous SiO₂": {"valence": -1.17, "conduction": 5.19}}}, "binding_energy_eV": {"against 2 free F atoms": {"with both in charge 0": {"HSE06": 8.77, "HISS": 9.08, "r²SCAN": 9.5}, "at the valence edge": {"HSE06": 4.74, "HISS": 3.9, "r²SCAN": 7.15}, "at mid-gap": {"HSE06": 7.36, "HISS": 7.45, "r²SCAN": 8.66}, "at the conduction edge": {"HSE06": 8.77, "HISS": 9.08, "r²SCAN": 9.5}}, "against 2 separate atoms of interstitial F, as found at one place 5.1 Å into the amorphous InGaZnO₄": {"at the valence edge, with that as the fluoride ion": {"HSE06": 3.48, "r²SCAN": 3.26}, "at mid-gap, with that as the fluoride ion": {"HSE06": 3.48, "r²SCAN": 3.26}, "at the conduction edge, with that as the fluoride ion": {"HSE06": 2.26, "r²SCAN": 2.59}, "at mid-gap, with that in its lowest charge, which in HSE06 is +1": {"HSE06": 2.67, "r²SCAN": 3.26}}}, "reaction_energy_at_mid-gap_eV": {"exchanging atoms with F₂ molecules": {"HSE06": -5.81, "HISS": -6.15, "r²SCAN": -6.95}, "from 2 HF, giving off H₂": {"HSE06": 0.0, "HISS": -0.07, "r²SCAN": -1.31}}, "effect on the gap of amorphous InGaZnO₄": {"bare, it has a deep level in the gap; with the passivant, it is neutral across the gap": ["HSE06", "HISS", "r²SCAN"]}, "lowest_held_charges_as_the_Fermi_level_rises_through_that_gap": {"bare": {"HSE06": ["+2", "0"], "HISS": ["+2", "0"], "TASK": ["+2", "+1", "0", "−2"], "r²SCAN": ["+2", "0"]}, "passivated": {"HSE06": ["0"], "HISS": ["0"], "r²SCAN": ["0"]}}, "charge_transition_levels_eV": {"bare": {"+2/+1, which are never the lowest together in HSE06": {"HSE06": 2.28, "HISS": 2.91, "TASK": 0.86, "r²SCAN": 1.44}, "+2/0": {"HSE06": 2.01, "HISS": 2.59, "TASK": 0.92, "r²SCAN": 1.18}, "+1/0, which are never the lowest together in HSE06": {"HSE06": 1.75, "HISS": 2.27, "TASK": 0.98, "r²SCAN": 0.92}, "0/−1, which are never the lowest together in HSE06": {"HSE06": 3.6, "HISS": 4.37, "TASK": 2.41, "r²SCAN": 2.56}, "0/−2": {"HSE06": 3.18, "HISS": 3.88, "TASK": 2.17, "r²SCAN": 2.23}, "−1/−2, which are never the lowest together in HSE06": {"HSE06": 2.76, "HISS": 3.4, "TASK": 1.92, "r²SCAN": 1.89}}, "passivated": "No deep level was found."}, "agreement_of_the_functionals": {"spread_of_the_binding_energy_at_mid-gap": "1.30 eV, or 18% of HSE06's binding energy", "all_give_the_reaction_with_the_elements_one_sign": true, "all_give_one_effect_on_the_gap": true}, "bare_at_mid-gap_in_HSE06": [{"charge": "+2", "net_spin_moment_mu_B": 0, "atoms": [{"atom": "In39", "bonds_angstrom": {"O117": 2.066, "O228": 2.154, "O180": 2.167, "O217": 2.171, "O90": 2.248}, "iao_charge": 1.3, "iao_charge_in_the_clean_stack": 1.26}, {"atom": "In23", "bonds_angstrom": {"O75": 1.967, "O98": 2.024, "O81": 2.209, "O204": 2.276, "O185": 2.305}, "iao_charge": 1.26, "iao_charge_in_the_clean_stack": 1.25}, {"atom": "In34", "bonds_angstrom": {"O210": 1.981, "O185": 2.158, "O199": 2.167, "O180": 2.21, "O103": 2.255}, "iao_charge": 1.33, "iao_charge_in_the_clean_stack": 1.3}, {"atom": "Ga8", "bonds_angstrom": {"O187": 1.796, "O87": 1.837, "O103": 1.874, "O211": 1.929}, "bond_angles_degrees": [82.8, 104.1, 111.2, 116.4, 116.8, 124.8], "iao_charge": 1.13, "iao_charge_in_the_clean_stack": 1.12}, {"atom": "O185", "bonds_angstrom": {"Si156": 1.67, "In34": 2.158, "In23": 2.305}, "bond_angles_degrees": [89.6, 122.5, 139.7], "iao_charge": -0.89, "iao_charge_in_the_clean_stack": -0.86}, {"atom": "Ga17", "bonds_angstrom": {"O108": 1.811, "O140": 1.823, "O189": 1.828, "O114": 1.871}, "bond_angles_degrees": [95.3, 99.4, 111.8, 113.5, 113.6, 119.9], "iao_charge": 1.07, "iao_charge_in_the_clean_stack": 1.08}, {"atom": "O181", "bonds_angstrom": {"Zn57": 1.91, "Ga2": 1.919, "Zn55": 1.943}, "bond_angles_degrees": [111.9, 115.5, 123.3], "iao_charge": -1.16, "iao_charge_in_the_clean_stack": -1.08}, {"atom": "Zn57", "bonds_angstrom": {"O181": 1.91, "O106": 1.931, "O201": 1.958}, "bond_angles_degrees": [91.5, 112.1, 143.5], "iao_charge": 1.49, "iao_charge_in_the_clean_stack": 1.49}], "distances_across_the_defect_angstrom": {"In39–In34": 3.72, "In23–In34": 4.19, "In39–In23": 5.05}, "new_bonds_angstrom": {"Ga8–O211": 1.93, "In23–O185": 2.31, "In23–O204": 2.28, "In39–O217": 2.17, "Zn51–O213": 2.26, "Zn55–O189": 2.17, "O90–Si152": 1.8}, "broken_bonds_angstrom": {"Ga8–O185": 2.68, "Ga17–O181": 3.0, "Zn57–O117": 2.35, "Zn59–O90": 3.48}, "largest_move_of_a_host_atom_angstrom": {"within 5 Å": 1.36, "beyond": 1.04}, "included_correction_for_periodic_images_eV": 0.44}], "passivated_in_HSE06": [{"charge": "0", "net_spin_moment_mu_B": 0, "atoms": [{"atom": "F246", "bonds_angstrom": {"In39": 2.103, "In23": 2.174}, "bond_angles_degrees": [175.3], "iao_charge": -0.53}, {"atom": "F247", "bonds_angstrom": {"Zn51": 1.922, "In34": 2.162}, "bond_angles_degrees": [142.7], "iao_charge": -0.64}, {"atom": "In39", "bonds_angstrom": {"O180": 2.092, "O117": 2.098, "F246": 2.103, "O228": 2.135, "O90": 2.15}, "iao_charge": 1.32, "iao_charge_in_the_clean_stack": 1.26}, {"atom": "In23", "bonds_angstrom": {"O75": 1.989, "O98": 2.061, "O81": 2.105, "F246": 2.174, "O204": 2.255}, "iao_charge": 1.3, "iao_charge_in_the_clean_stack": 1.25}, {"atom": "In34", "bonds_angstrom": {"O210": 2.005, "F247": 2.162, "O199": 2.223, "O180": 2.242, "O185": 2.248, "O103": 2.341}, "iao_charge": 1.35, "iao_charge_in_the_clean_stack": 1.3}], "distances_across_the_defect_angstrom": {"In39–In34": 3.4, "In23–In34": 4.18, "In39–In23": 4.27}, "new_bonds_angstrom": {"In23–O204": 2.26, "In23–F246": 2.17, "In34–F247": 2.16, "In39–F246": 2.1, "Zn51–F247": 1.92}, "largest_move_of_a_host_atom_angstrom": {"within 5 Å": 0.39, "beyond": 0.27}, "included_correction_for_periodic_images_eV": 0.0, "near_atoms_angstrom": {"F246": [0.64, -0.94, 0.04], "F247": [-0.82, 0.97, 0.08], "In39": [-1.16, -1.87, -0.52], "In34": [-0.41, 1.07, -2.04], "In23": [2.47, -0.03, 0.77], "O180": [-2.09, -0.36, -1.61], "O185": [1.17, 2.36, -1.09], "O199": [1.03, -0.49, -2.68], "Zn51": [-1.75, 1.88, 1.5], "O98": [1.73, 1.03, 2.38], "O117": [-2.11, -2.11, 1.34], "O88": [0.58, -1.89, 2.76], "O106": [-1.32, 0.69, 3.06], "O228": [0.3, -3.0, -1.59], "O75": [3.22, -1.51, -0.33], "In21": [2.19, -2.22, -1.91], "O187": [-0.32, 3.44, 1.24], "Ga8": [-0.12, 3.64, -0.54], "O103": [-1.62, 2.98, -1.43], "Zn57": [-2.77, -0.52, 2.46], "O81": [3.62, 1.49, -0.14], "O201": [-3.82, 0.91, 1.63], "O210": [-0.38, 1.88, -3.87], "O90": [-1.79, -3.92, -0.73], "O204": [4.45, -0.03, 1.85]}}], "higher_forms_with_the_passivant": {"charge 0": {"HSE06": [{"eV_higher": 0.05, "net_spin_moment_mu_B": 0, "new_bonds_angstrom": {"In23–O204": 2.26, "In23–F246": 2.2, "In34–F246": 2.41, "In34–F247": 2.04, "In39–F246": 2.23, "In39–F247": 2.14, "Zn51–O213": 2.29}, "broken_bonds_angstrom": {"In34–O180": 3.32}}], "r²SCAN": [{"eV_higher": 0.06, "net_spin_moment_mu_B": 0, "new_bonds_angstrom": {"In23–O204": 2.26, "In23–F246": 2.2, "In34–F246": 2.38, "In34–F247": 2.05, "In39–F246": 2.24, "In39–F247": 2.14, "Zn51–O180": 2.28}, "broken_bonds_angstrom": {"In34–O180": 3.28}}, {"eV_higher": 0.52, "net_spin_moment_mu_B": 0, "new_bonds_angstrom": {"In23–F246": 2.37, "In23–F247": 2.08, "In34–F246": 2.39, "In39–F246": 2.17, "In40–F247": 2.26}, "broken_bonds_angstrom": {"Zn59–O90": 2.48}}]}}, "charges_tried_and_not_held_with_the_passivant": {"r²SCAN": {"+2": "a hole lay in the stack's own filled states, wholly or in part", "+1": "the charge or a change of bonds went elsewhere in the stack"}}, "run_times": ["r²SCAN relaxation in our DFT code, 76 runs (244 to 246 atoms): 71 to 1,844 s each on 16 vCPUs (AMD EPYC, Intel Xeon).", "search of the defect's forms with the learned potential PET-MAD, 6 runs (244 to 246 atoms): 170 to 525 s each on 16 vCPUs (AMD EPYC, Intel Xeon).", "r²SCAN single point with a search for lower states in our DFT code, 11 runs (244 to 246 atoms): 111 to 408 s each on 16 vCPUs (AMD EPYC, Intel Xeon).", "r²SCAN rough single points on the proposed forms in our DFT code, 16 runs (244 to 246 atoms): 21 to 324 s each on 16 vCPUs (AMD EPYC, Intel Xeon).", "relaxations with a learned potential, and not DFT, 18 runs (244 to 246 atoms): 8 to 21 s each on one shared H100.", "HSE06 relaxation in our DFT code, 5 runs (244 to 246 atoms): 16 to 34 s each on one H200.", "HSE06 single point with a search for lower states in our DFT code, 10 runs (244 to 246 atoms): 34 to 49 s each on one H200.", "HSE06 relaxation in our DFT code, 7 runs (244 to 246 atoms): 328 to 1,197 s each on 16 vCPUs (AMD EPYC, Intel Xeon).", "HSE06 relaxation in our DFT code, 3 runs (244 to 246 atoms): 17 to 43 s each on one H100.", "HISS single point with a search for lower states in our DFT code, 5 runs (244 to 246 atoms): 54 to 71 s each on one H200.", "HISS single point with a search for lower states in our DFT code, 2 runs (244 atoms): 60 to 67 s each on one H100.", "TASK single point with a search for lower states in our DFT code, 6 runs (244 to 245 atoms): 119 to 227 s each on 16 vCPUs (AMD EPYC)."]}